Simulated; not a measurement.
{"formula": "KIn(SO4)2", "space_group": "C2/m", "property": "effective masses", "method": {"name": "r²SCAN without spin–orbit coupling or phonons, as the bare bands' conductivity masses, averaged over each edge's carriers at 300 K", "program": "The DFT code and BoltzTraP2 26.3.1", "known_error": "We have no test on bands as narrow as its holes', whose masses depend strongly on the functional, and whose real carriers often hop as small polarons, while in our tests the electrons' masses of 12 semiconductors were 8% off HSE06's."}, "notes": ["A carrier's mass is the harmonic mean over directions.", "The distance to the next band is the least at one k-point, among the states within 0.1 eV of the edge.", "Coordinates of k are in the reciprocal axes of the conventional cell.", "The remaining notes are on the crystal's structure and ground state.", "The gap in r²SCAN is typically 20 to 30% too narrow, by our tests."], "structure": {"cell": {"a": 8.274, "b": 5.314, "c": 8.018, "beta": 95.08}, "sites": [["K", "2a", 0, 0, 0], ["In", "2c", 0, 0, 0.5], ["S", "4i", 0.3755, 0, 0.7079], ["O", "4i", 0.255, 0, 0.5597], ["O", "4i", 0.3063, 0, 0.8671], ["O", "8j", 0.0193, 0.2726, 0.3045]], "relaxed_in": "r²SCAN", "starting_structure": "a calculated one from the Open Quantum Materials Database"}, "values": {"electron_mass_mₑ": 0.77, "electron_masses_by_direction_mₑ": {"along b": 0.48, "at 4° from a": 0.91, "at 4° from the normal to the ab plane": 1.4}, "electron_density_of_states_mass_mₑ": 0.81, "effective_density_of_conduction_states_at_300_K_per_cm3": 1.8e+19, "conduction_bottom_at": "Γ", "distance_to_the_next_conduction_band_eV": 2.67, "hole_mass_mₑ": 3.9, "hole_masses_by_direction_mₑ": {"along b": 2.5, "at 7° from [10−1]": 3.4, "at 9° from [101]": 13}, "hole_density_of_states_mass_mₑ": 4.4, "effective_density_of_valence_states_at_300_K_per_cm3": 2.3e+20, "valence_top_at": "zone-boundary point k = (1, 0, 0)", "distance_to_the_next_valence_band_eV": 0.09}, "ground_state": {"method": "r²SCAN", "program": "dft", "energy_above_hull_meV_per_atom": 0, "magnetic_order": "none"}, "run_times": {"this_property": ["r²SCAN single point with band energies (12 atoms, 63 k-points, bands at 86 k-points): 19 s on 4 vCPUs (Intel Xeon).", "r²SCAN single point with band energies, 4 runs (12 atoms, 63 k-points): from 8 s (bands at 303 k-points) to 14 s (bands at 320 k-points) on 16 vCPUs, summing to 43 s.", "BoltzTraP2, band interpolation and Boltzmann transport (12 atoms, 6 bands, 603 irreducible k-points): 8 s on 4 vCPUs (AMD EPYC).", "Together these used 13 vCPU-minutes."]}}